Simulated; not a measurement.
{"formula": "Mg2NiGe2", "space_group": "C2/m", "property": "relaxed structure and formation energy", "method": {"name": "r²SCAN", "program": "dft", "known_error": "On alloys and other crystals with few anions or none in our tests, it missed measured formation enthalpies by 0.05 eV per atom and volumes by 1.5% on average. Its competing phases and elements may have used any of our builds. Put on one zero, their energies agreed within 0.13 meV per atom in nine of ten, but about one magnetic run in fifty ended in another state."}, "notes": ["A learned potential took the relaxation's first steps, and DFT finished it. No distortion of lower symmetry was looked for, except any that an order of spins or orbitals brings, so the crystal may be unstable against one.", "The hull is built from a list of measured and predicted phases of these elements, in the same method. Most of those were relaxed by a learned potential and then loosely by DFT, which in a few left the potential's cell as it was.", "In our tests the cohesive energies of 22 transition metals missed by 0.4 eV per atom on average, and a compound carries its elements' errors in proportion.", "The states at the Fermi level are averaged over about 0.1 eV.", "A label such as Mg1 counts that element's sites, in the structure's order.", "The formation energy is relative to hcp Mg, ferromagnetic fcc Ni and diamond Ge.", "Our list of phases has no other structure of this formula, so none was compared."], "structure": {"cell": {"a": 9.656, "b": 4.084, "c": 9.574, "beta": 117.2}, "sites": [["Mg", "4i", 0.0037, 0, 0.3297], ["Mg", "4i", 0.1877, 0, 0.1096], ["Ni", "4i", 0.2776, 0, 0.6482], ["Ge", "4i", 0.3503, 0, 0.4364], ["Ge", "4i", 0.4788, 0, 0.1211]], "relaxed_in": "r²SCAN", "before_relaxation": {"source": "a calculated one from the Alexandria database", "space_group": "C2/m", "cell": {"a": 9.62, "b": 4.12, "c": 9.734, "beta": 116.32}, "sites": [["Mg", "4i", 0.0017, 0, 0.329], ["Mg", "4i", 0.1873, 0, 0.1126], ["Ni", "4i", 0.2799, 0, 0.6534], ["Ge", "4i", 0.3489, 0, 0.4375], ["Ge", "4i", 0.4771, 0, 0.1202]]}}, "values": {"formation_energy_eV_per_atom": -0.286, "energy_above_hull_meV_per_atom": 37, "cohesive_energy_eV_per_atom": 3.45, "band_gap_eV": 0.0, "states_at_fermi_level_per_eV_per_atom": 0.31, "unenhanced_sommerfeld_coefficient_mJ_per_K2_per_mol_of_atoms": 0.72, "density_g_per_cm3": 5.0, "volume_Å3_per_atom": 16.79, "magnetic_order": "none", "dimensions_of_bonding": 3, "is_polar": false, "nearest_neighbours_Å": {"Ni–Ge": 2.33, "Mg–Ge": 2.76}, "neighbours": {"Mg1": "7 Ge at 2.79 to 3.02 Å, 4 Ni (1 at 2.82, 2 at 2.87 and 1 at 2.99 Å) and 4 Mg (1 at 3.29, 1 at 3.32 and 2 at 3.47 Å)", "Mg2": "6 Ge at 2.76 to 2.91 Å, 2 Ni at 2.99 Å and 6 Mg at 3.25 to 3.51 Å", "Ni": "4 Ge (2 at 2.33, 1 at 2.38 and 1 at 2.43 Å) and 6 Mg (1 at 2.82, 2 at 2.87 and 3 at 2.99 Å)", "Ge1": "3 Ni (2 at 2.33 and 1 at 2.43 Å), 1 Ge at 2.57 Å and 6 Mg at 2.79 to 3.02 Å", "Ge2": "1 Ni at 2.38 Å, 1 Ge at 2.53 Å and 7 Mg at 2.76 to 2.91 Å"}, "shortest_distances_of_other_pairs_Å": {"Ni–Ni": 3.33}, "lowest_mixture_of_other_formulas": [{"formula": "MgNiGe", "space_group": "Pnma", "share_of_atoms": 0.6, "formation_energy_eV_per_atom": -0.363, "structure_is_from": "the Materials Project"}, {"formula": "Mg2Ge", "space_group": "Fm-3m", "share_of_atoms": 0.3, "formation_energy_eV_per_atom": -0.351, "structure_is_from": "the Materials Project"}, {"formula": "Ge", "share_of_atoms": 0.1}], "energy_above_that_mixture_meV_per_atom": 37}, "notes_on_the_results": {"notes": ["The relaxed crystal is itself among the listed phases, one from Alexandria.", "No lower state came from starting with parallel or opposed spins."]}, "run_times": {"relaxation_and_ground_state": ["The learned potential PET-OMat, first guess at the structure, which DFT may not use (10 atoms): 7 s on 4 vCPUs (Intel Xeon).", "r²SCAN single point, 5 runs (10 atoms): from 13 s to 16 s (both of those: 240 k-points, light settings) on 4 vCPUs (AMD EPYC), summing to 72 s.", "r²SCAN single point, 9 runs: from 9 s (10 atoms, 240 k-points, spin-polarised, light settings) to 23 s (20 atoms, 120 k-points, spin-polarised, light settings) on 16 vCPUs (AMD EPYC), summing to 2.0 min.", "r²SCAN relaxation, 2 runs (10 atoms): 16 s (540 k-points, 4 steps) and 17 s (240 k-points, 7 steps) on 16 vCPUs (AMD EPYC).", "r²SCAN single point with band energies (10 atoms, 288 k-points, bands at 432 k-points): 16 s on 16 vCPUs (AMD EPYC).", "Together these used 51 vCPU-minutes."]}}